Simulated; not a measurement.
{"formula": "FeF3", "space_group": "C2/m", "property": "magnetic ground state among collinear orders", "method": {"name": "r²SCAN+U+rVV10 (U = 2.5 eV on Fe)", "program": "dft", "known_error": "On oxides and halides with a U in our tests, it told rightly whether a magnet has a net moment or is an antiferromagnet in 158 of 184, missed measured ordered moments by 0.3 μB on average, and gave an order to 10 of 11 that really have none. Its competing phases and elements may have used any of our builds. Put on one zero, their energies agreed within 0.13 meV per atom in nine of ten, but about one magnetic run in fifty ended in another state."}, "notes": ["The moments are spins alone, and a site's is that within a sphere whose radius is about 0.4 of its atom's shortest bond.", "In our tests on five chlorides and bromides, the gap in r²SCAN with a U was up to 1.5 eV too narrow. We have tested no fluoride, whose gap may be several eV too narrow."], "caution": "Some of these results are doubtful; see the notes after them.", "structure": {"cell": {"a": 5.285, "b": 9.118, "c": 4.707, "beta": 111.55}, "sites": [["Fe", "4g", 0, 0.1664, 0], ["F", "4i", 0.1968, 0, 0.238], ["F", "8j", 0.2361, 0.1876, 0.7673]], "relaxed_in": "r²SCAN+U+rVV10 (U = 2.5 eV on Fe)", "starting_structure": "a calculated one from the Open Quantum Materials Database"}, "values": {"magnetic_order": "antiferromagnetic", "kind_of_order_is_decided_in_this_method": true, "net_moment_μB_per_formula_unit": 0.0, "site_moments_μB": {"Fe": [4.09, -4.09]}, "list_of_orders": [{"order": "the ground state's order (spins opposed in all of the Fe–Fe pairs at 3.02 Å, all at 3.03 Å, all at 5.61 Å and none at 5.64 Å)", "energy_meV_per_magnetic_atom": -5.2}, {"order": "spins opposed in all of the Fe–Fe pairs at 3.02 Å, all at 3.03 Å, half at 5.61 Å and half at 5.64 Å", "energy_meV_per_magnetic_atom": -5.1}, {"order": "spins opposed in all of the Fe–Fe pairs at 3.02 Å, all at 3.03 Å, none at 5.61 Å and all at 5.64 Å", "energy_meV_per_magnetic_atom": -5.1}, {"order": "spins opposed in none of the Fe–Fe pairs at 3.02 Å, all at 3.03 Å, all at 5.61 Å and all at 5.64 Å", "energy_meV_per_magnetic_atom": -4.5}, {"order": "parallel spins", "energy_meV_per_magnetic_atom": 0}]}, "ground_state": {"method": "r²SCAN+U+rVV10", "program": "dft", "energy_above_hull_meV_per_atom": 120}, "notes_on_the_results": {"notes": ["By their coarse meshes of k-points, the list's energies can be several meV off.", "The crystal lies 120 meV per atom above another structure of this formula, a measured one (COD 1000476) in space group R-3c.", "Spins are opposed in all of the Fe–Fe pairs at 3.03 Å and in all at 3.05 Å. The spins form alternating (010) layers, 1.5 to 3.0 Å apart.", "This is the lowest state found from 16 collinear starts. The list's distances and energies, per Fe, are from rougher runs with fewer k-points, on the structure relaxed from parallel spins. With the two compared states relaxed and with the full k-points, this state lies 8.4 meV per Fe below parallel spins. The list leaves out further states, from −4.4 up."]}}